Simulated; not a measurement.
{"formula": "Tl2SnTe3", "space_group": "Pnma", "property": "electric field gradients and quadrupole couplings", "method": {"name": "r²SCAN+rVV10", "program": "dft", "known_error": "In our tests on 74 crystals, 83 quadrupole couplings of various elements lay typically 10% from the measured ones, and within 25% four times in five, though small ones can be far off."}, "notes": ["The gradients are for atoms at rest. Vzz is the tensor's principal value of largest size. A site's number counts its element's sites in the structure's order.", "Spin–orbit coupling is left out, which can move the gradients at and beside Tl, Sn and Te. In our tests it moved some heavy elements' by next to nothing, and Bi's in Bi₂Se₃ by over half.", "We haven't compared a gradient at Tl1 and Tl2 with measurement, so the known error doesn't cover it.", "The remaining notes are on the crystal's structure and ground state.", "Without spin–orbit coupling, a narrow gap in r²SCAN+rVV10 of a compound of Sb, Te, Hg or Tl can be too wide as well as too narrow.", "With spin–orbit coupling a gap in r²SCAN+rVV10 is usually too narrow, so it needn't be nearer the real one than the gap without."], "caution": "Some of these results are doubtful; see the notes after them.", "values": {"sites": {"Tl1": {"Vzz_1e21_V_per_m2": 4.6, "asymmetry": 0.88}, "Tl2": {"Vzz_1e21_V_per_m2": 13.0, "asymmetry": 0.17}, "Sn": {"Vzz_1e21_V_per_m2": 6.04, "asymmetry": 0.22, "Vzz_axis": "at 85° to its shortest bond (to Te)"}, "Te1": {"Vzz_1e21_V_per_m2": -47.0, "asymmetry": 0.62}, "Te2": {"Vzz_1e21_V_per_m2": -42.7, "asymmetry": 0.56}, "Te3": {"Vzz_1e21_V_per_m2": 45.5, "asymmetry": 0.05}, "Te4": {"Vzz_1e21_V_per_m2": 43.9, "asymmetry": 0.03}}}, "structure": {"cell": {"a": 8.497, "b": 22.323, "c": 8.564}, "sites": [["Tl", "8d", 0.221, 0.1694, 0.0065], ["Tl", "8d", 0.2409, 0.0135, 0.9819], ["Sn", "8d", 0.2191, 0.1641, 0.5026], ["Te", "4c", 0.046, 0.25, 0.6738], ["Te", "4c", 0.3908, 0.25, 0.3277], ["Te", "8d", 0.0356, 0.0916, 0.3149], ["Te", "8d", 0.0803, 0.5991, 0.1896]], "relaxed_in": "r²SCAN+rVV10", "starting_structure": "a calculated one from the Materials Project"}, "ground_state": {"method": "r²SCAN+rVV10", "program": "dft", "energy_above_hull_meV_per_atom": 0, "magnetic_order": "none"}, "notes_on_the_results": {"notes": ["By Löwdin's projections, Sn's p orbital along the axis of Vzz holds 0.73 electrons, and the two across it 0.75 each on average. These counts move charge from anions to cations, so they compare only between sites with like neighbours, and to about 0.03 electron. In our tests an imbalance of under 0.2 electron followed the gradient poorly.", "Where the asymmetry is near 1, Vzz's sign and axis say little.", "The remaining notes are on the crystal's structure and ground state.", "Learned potentials relaxed some other structures of this formula and put them higher, and DFT didn't calculate them, so one may still be lower.", "The ground state's band edges weren't searched for again with spin–orbit coupling, so its gap with that may be too wide."]}, "run_times": {"this_property": ["r²SCAN+rVV10 single point with electric field gradients (48 atoms, 36 k-points): 2.5 min on 16 vCPUs (Intel Xeon).", "r²SCAN+rVV10 single point (48 atoms, 36 k-points): 1.7 min on 16 vCPUs (Intel Xeon).", "Together these used 67 vCPU-minutes."]}}